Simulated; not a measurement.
{"formula": "CsNa2CuO2", "space_group": "Pnnm", "property": "orbital make-up of the electronic states", "method": {"name": "r²SCAN, with Löwdin's projections of the states", "program": "our DFT code", "known_error": "In our tests on 61 crystals, our DFT code and VASP agreed within 0.05 eV on a centre and 1 point on a share nine times in ten, but another choice of orbitals often changes a share by 10 to 60% of itself, and typically moves a centre by 0.1 eV, or by 0.3 for an early metal's d and 0.7 for a metal's p."}, "notes": ["Our DFT code projects the states on free atoms' orbitals, made orthogonal by Löwdin's method, and our own script averages over energy, so counts and shares are approximate.", "A shell's centre is the mean energy of the middle 80% of its filled states, over all its element's atoms, and its marks are the means around their 10% and 90% points. Its count includes its share of the bonds, so a formally empty shell has one too.", "What a shell has below the lowest energy that is counted, as in the 2s bands of N, O and F, is left out, so its count can be short.", "Energies are from the valence-band top, and states are counted down to −12 eV, or −17 for Cs 5p. A shell may have gaps between its marks, so its centre is a mean and needn't be a level. Weight in a distant band can pull a mark far out, and the centre too.", "The shares of the highest filled and the lowest empty state are means over any states that are degenerate with them. Those within 0.3 eV can differ, since a flatter band nearby can outweigh that state.", "The empty d shell of Cs isn't projected on, so the other atoms' shares take in part of that weight.", "These states are calculated without spin–orbit coupling, which would split Cs 5p.", "The remaining notes are on the crystal's structure and ground state.", "r²SCAN binds monovalent Cu in oxides too weakly against divalent Cu and the metal, by about 0.1 eV for each Cu atom in our test against measurement. So it makes Cu₂O unstable against CuO and Cu, though the real one is stable.", "r²SCAN puts Cu's and Ag's filled d levels too high, so such a compound's gap is typically 0.8 to 1.5 eV too narrow, and can close."], "caution": "Some of these results are doubtful; see the notes after them.", "values": {"filled_shells": {"Cs 5p": {"electrons_per_atom": 5.9, "centre_eV": -8.9, "lower_mark_eV": -9.2, "upper_mark_eV": -8.6}, "Cu 3d": {"electrons_per_atom": 9.5, "centre_eV": -1.73, "lower_mark_eV": -3.4, "upper_mark_eV": -0.1}, "O 2p": {"electrons_per_atom": 5.3, "centre_eV": -2.21, "lower_mark_eV": -3.9, "upper_mark_eV": -0.1}}, "shares_within_0.3_eV_of_the_valence_band_top_percent": {"O 2p": 49, "Cu 3d": 47, "the rest": 4}, "shares_within_0.3_eV_of_the_conduction_band_bottom_percent": {"Cu 3d": 19, "O 2p": 11, "the rest": 71}, "shares_of_the_highest_filled_state_percent": {"O 2p": 54, "Cu 3d": 43, "the rest": 3}, "shares_of_the_lowest_empty_state_percent": {"Cu 3d": 23, "O 2p": 8, "the rest": 69}}, "structure": {"cell": {"a": 5.672, "b": 9.599, "c": 4.154}, "sites": [["Cs", "2a", 0, 0, 0], ["Na", "4g", 0.49, 0.219, 0], ["Cu", "2c", 0, 0.5, 0], ["O", "4g", 0.1648, 0.6596, 0]], "relaxed_in": "r²SCAN", "starting_structure": "a calculated one from the Alexandria database"}, "ground_state": {"method": "r²SCAN", "program": "our DFT code", "energy_above_hull_meV_per_atom": 3, "magnetic_order": "none"}, "notes_on_the_results": {"notes": ["The highest energy at which Cs 5p holds most of the states is −8.52 eV, and the next band begins 4.20 eV above that.", "The rest of the states lies in shells that aren't named, such as most elements' outer s, or in no orbital, as between the atoms. At the conduction-band bottom it is so large that the named shells are a poor description. Most metals' empty p shells aren't projected on, so their neighbours' counts and shares take in part of that weight."]}, "run_times": {"this_property": ["Our DFT code, r²SCAN single point with density of states (12 atoms, 90 k-points, 840-point k-mesh for the density of states): 35 s on 16 vCPUs (Intel Xeon)."]}}